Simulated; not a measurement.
{"formula": "CsRb2HTe", "space_group": "P4/mmm", "property": "orbital make-up of the electronic states", "method": {"name": "r²SCAN+rVV10, with Löwdin's projections of the states", "program": "our DFT code", "known_error": "In our tests on 61 crystals, our DFT code and VASP agreed within 0.05 eV on a centre and 1 point on a share nine times in ten, but another choice of orbitals often changes a share by 10 to 60% of itself, and typically moves a centre by 0.1 eV, or by 0.3 for an early metal's d and 0.7 for a metal's p."}, "notes": ["Our DFT code projects the states on free atoms' orbitals, made orthogonal by Löwdin's method, and our own script averages over energy, so counts and shares are approximate.", "A shell's centre is the mean energy of the middle 80% of its filled states, over all its element's atoms, and its marks are the means around their 10% and 90% points. Its count includes its share of the bonds, so a formally empty shell has one too.", "The shares of the highest filled and the lowest empty state are means over any states that are degenerate with them. Those within 0.3 eV can differ, since a flatter band nearby can outweigh that state.", "The empty d shell of Cs isn't projected on, so the other atoms' shares take in part of that weight.", "These states are calculated without spin–orbit coupling, which would split Cs 5p, Rb 4p and Te 5p.", "The remaining notes are on the crystal's structure and ground state.", "The gap in r²SCAN+rVV10 is typically 20 to 30% too narrow, by our tests.", "With spin–orbit coupling a gap in r²SCAN+rVV10 is usually too narrow, so it needn't be nearer the real one than the gap without."], "caution": "Some of these results are doubtful; see the notes after them.", "structure": {"cell": {"a": 5.614, "c": 5.734}, "sites": [["Cs", "1a", 0, 0, 0], ["Rb", "2e", 0, 0.5, 0.5], ["H", "1b", 0, 0, 0.5], ["Te", "1c", 0.5, 0.5, 0]], "relaxed_in": "r²SCAN+rVV10", "starting_structure": "a calculated one from the Alexandria database"}, "values": {"filled_shells": {"Cs 5p": {"electrons_per_atom": 6.0, "centre_eV": -8.45, "lower_mark_eV": -8.8, "upper_mark_eV": -8.2}, "Rb 4p": {"electrons_per_atom": 6.0, "centre_eV": -11.4, "lower_mark_eV": -11.6, "upper_mark_eV": -11.2}, "H 1s": {"electrons_per_atom": 1.7, "centre_eV": -1.18, "lower_mark_eV": -2.6, "upper_mark_eV": -0.6}, "Te 5s": {"electrons_per_atom": 1.8, "centre_eV": -8.95, "lower_mark_eV": -9.2, "upper_mark_eV": -8.2}, "Te 5p": {"electrons_per_atom": 5.3, "centre_eV": -0.48, "lower_mark_eV": -0.8, "upper_mark_eV": -0.2}}, "shares_within_0.3_eV_of_the_valence_band_top_percent": {"Te 5p": 93, "the rest": 6}, "shares_within_0.3_eV_of_the_conduction_band_bottom_percent": {"Te 5p": 2, "H 1s": 1, "the rest": 97}, "shares_of_the_highest_filled_state_percent": {"Te 5p": 97, "the rest": 3}, "shares_of_the_lowest_empty_state_percent": {"the rest": 100}}, "ground_state": {"method": "r²SCAN+rVV10", "program": "our DFT code", "energy_above_hull_meV_per_atom": 17, "magnetic_order": "none"}, "notes_on_the_results": {"notes": ["Energies are from the valence-band top, and states are counted down to −12 eV, or −17 for Cs 5p, Rb 4p, Te 5s and Te 5p. A shell may have gaps between its marks, so its centre is a mean and needn't be a level. Weight in a distant band can pull a mark far out, and the centre too.", "The highest energy at which Cs 5p holds most of the states is −8.07 eV, and the next band begins 5.95 eV above that. The highest energy at which Rb 4p holds most of the states is −11.07 eV, and the next band begins 1.80 eV above that.", "The rest of the states lies in shells that aren't named, such as most elements' outer s, or in no orbital, as between the atoms. At the conduction-band bottom it is so large that the named shells are a poor description. Most metals' empty p shells aren't projected on, so their neighbours' counts and shares take in part of that weight."]}, "run_times": {"this_property": ["Our DFT code, r²SCAN+rVV10 single point with density of states (5 atoms, 5×5×5 k-mesh, 10×10×10 k-mesh for the density of states): 10 s on 16 vCPUs (Intel Xeon)."]}}